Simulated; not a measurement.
{"step": "CHOH* → COH* + H*", "face": "TaSi₂(10-12)", "about": "Part of a network of reactions for the thermal atomic layer deposition of TaSi2 on itself. The slab was cut from the crystal at rev-vdW-DF2's lattice (a = 4.800, c = 6.586 Å), and is 7.6 Å thick, with its lowest 52% of atoms held and Si outermost. In rev-vdW-DF2 it had the lowest surface energy of 24 endings of 6 low-index faces that aren't polar, each in its smallest cell, at chemical potentials midway between those of the film's equilibria with its two neighbouring solids. In rev-vdW-DF2's tests of this slab with Cl, CO and an adatom, a finer k-mesh than the energies' moved an energy of adsorption by up to 0.009 eV (0.6%), a wider cell (where the site was the same) by 0.01 eV (0.7%), and more held layers by 0.06 eV (3.8%), where the percentages are of those energies' mean size.", "method": "Plane-wave PAW DFT in our DFT code. rev-vdW-DF2 made the structures and vibrations, from starts that learned potentials proposed, and r²SCAN+rVV10, optB88-vdW and RPBE are single points on those structures. optB88-vdW is close kin to rev-vdW-DF2, so their agreement shows little, and RPBE has no dispersion, so it binds large fragments too weakly. A star marks what is adsorbed. Each fragment is alone in its cell on a clean face, where a film that grows is crowded and rough. Energies are electronic, with no zero-point energy unless they say so. The slab is Ta27Si60, with its lowest 45 atoms held, in a cell of 1.53 nm² by 22.5 Å, with a dipole correction. Its k-mesh is 2×2 shifted for structures and 3×3 shifted for energies, which are extrapolated from a Gaussian smearing of 0.2 eV. Each energy had a search for lower electronic states. rev-vdW-DF2's also tested for a magnet, and the other methods have spin only where it found one. Wavenumbers are with the slab held still, so by the reduced mass the stretch of a bond to one of its atoms is too low, by up to about half where that atom is much the lighter. Reactants and products are each at their lowest found, and apart, from runs that aren't among those timed here. Atoms count as bonded within 1.22 times the sum of their covalent radii plus 0.1 Å, and hollows of different stacking aren't told apart.", "search": "The learned potential PET-MAD began 18 scans and 40 guesses with the bonds half made, and refined the lowest, which it also tried at 24 other places. Another learned potential climbed from 32 copies of the lowest tops. DFT tried 3 of the lowest paths, and a lower one may exist. Moves between sites and conformers are taken to be faster than the step. One calculator jumped between all these structures, which is the likely cause of any warning on its trajectory's energy.", "known_errors": ["Against 15 barriers of small molecules on Ru, Rh, Ir and NiAl, derived from measurements (three are those of functionals that match molecular beams, one of them RPBE), the mean absolute error was 0.41 eV (46% of the mean size) in rev-vdW-DF2, 0.50 (55%) in r²SCAN+rVV10, 0.35 (39%) in optB88-vdW and 0.16 (18%) in RPBE. On average rev-vdW-DF2 put the 7 from the gas 0.56 eV (77%) too low, the 5 splittings on the surface 0.29 eV (31%) too low and the 3 recombinations 0.28 eV (22%) too high. In rev-vdW-DF2, 29 differences between them of over 0.2 eV (0.87 on average) were 58% off, and 86% had the right sign. So rev-vdW-DF2 missed our pass mark (0.2 eV and 25%, with differences under 50% off and 85% right in sign). RPBE met it. Trends between faces are barely tested. No measured case had a halogen, a precursor or a large ligand, or was on Mo or a silicide.", "A random 162 steps were searched again on PET-MAD alone, about three times as hard and from another seed. In rev-vdW-DF2 its top was over 0.1 eV lower (about 14% of a typical barrier) in 24, and that much higher in 11. Only 10 of the lower ones were converged saddles that lead to the products, and those were at most 0.5 eV lower.", "As a test of the program alone, VASP made r²SCAN+rVV10 single points on the same structures for 1099 steps of smaller fragments without spin. Its barriers differed from our DFT code's by a mean 0.004 eV (0.6% of their mean size), and by at most 0.03."], "outcome": "The top is a saddle that was converged on DFT's forces, with a negative curvature along its mode. DFT relaxations from its two sides gave the structures before and after it. Those could stop at 0.05 eV/Å, so either may be a shelf and no true minimum.", "top_above_the_reactants_eV": {"rev-vdW-DF2": 0.67, "r²SCAN+rVV10": 0.81, "optB88-vdW": 0.73, "RPBE": 0.62, "range": "0.19 eV, 27% of their mean size (0.14 eV without RPBE)"}, "reaction_energy_eV": {"rev-vdW-DF2": -0.02, "r²SCAN+rVV10": 0.01, "optB88-vdW": 0.06, "RPBE": -0.06, "range": "0.12 eV, of values near zero (0.08 eV without RPBE)", "signs": "differ, but only by RPBE's"}, "rates": {"about": "By transition-state theory, at kT/h over the highest in free energy of the top and the two sides, with no tunnelling, diffusion or count of equivalent paths. Where two fragments meet, a constant is per site, and is to be multiplied by both coverages. The adsorbate's atoms vibrate harmonically on a rigid slab, with imaginary modes and those under 50 cm⁻¹ raised to that, which understates the entropy of what is loosely bound.", "°C": [200, 300, 400], "forward": {"rev-vdW-DF2_zero_point_change_to_the_top_eV": -0.16, "rev-vdW-DF2_prefactor_over_the_top_at_300_°C_per_s": "2.0e+13", "log10_rate_constant_per_s": {"rev-vdW-DF2": [7.8, 8.8, 9.6], "r²SCAN+rVV10": [6.3, 7.6, 8.5], "optB88-vdW": [7.2, 8.3, 9.1], "RPBE": [8.3, 9.2, 9.9], "range": [2.0, 1.6, 1.4], "range_without_RPBE": [1.5, 1.2, 1.1]}}, "backward": {"rev-vdW-DF2_zero_point_change_to_the_top_eV": -0.04, "rev-vdW-DF2_prefactor_over_the_top_at_300_°C_per_s": "8.4e+12", "log10_rate_constant_per_s": {"rev-vdW-DF2": [6.0, 7.3, 8.1], "r²SCAN+rVV10": [4.8, 6.3, 7.3], "optB88-vdW": [6.2, 7.4, 8.3], "RPBE": [6.1, 7.3, 8.2], "range": [1.4, 1.1, 1.0], "range_without_RPBE": [1.4, 1.1, 1.0]}}}, "in_rev-vdW-DF2": {"apart": {"CHOH*": "C to 1 Si and 2 Ta; O to 1 Ta", "COH*": "C to 1 Si and 2 Ta", "H*": "H to 1 Si and 1 Ta"}, "along_the_path": {"before": {"eV_against_the_top_on_the_structures_mesh": -0.52, "parting_C1–H2_Å": 1.17, "bonded": "C to 1 Si and 2 Ta; H to 1 Ta"}, "top": {"eV_against_the_top_on_the_structures_mesh": 0.0, "parting_C1–H2_Å": 1.74, "bonded": "C to 1 Si and 2 Ta; H to 1 Ta"}, "after": {"eV_against_the_top_on_the_structures_mesh": -0.37, "parting_C1–H2_Å": 2.76, "bonded": "C to 1 Si and 2 Ta; H to 2 Ta"}}, "at_the_top": {"bonds_to_the_slab_Å": {"C1–Si(s)": [1.92], "C1–Ta(s)": [2.19, 2.48], "H2–Ta(s)": [1.88]}, "own_bonds_Å": {"C1–O3": 1.38, "O3–H4": 0.98}, "bader_charge_e": -1.32, "bader_charges_e": {"C1": -0.59, "H2": -0.21, "O3": -1.06, "H4": 0.54}, "work_function_eV": {"clean": 4.94, "with_it": 4.9}, "d_band_centre_of_the_bonded_atoms_when_clean_eV": 0.59, "largest_move_of_a_slab_atom_Å": 0.82, "wavenumbers_cm-1": "900i 125 208 312 359 462 564 617 1042 1241 1482 3457", "structure_Å": "C1 0.00 0.00 0.19; H2 1.27 -1.19 0.16; O3 -0.03 0.54 1.45; H4 0.74 1.15 1.53; Ta(s) -1.29 1.19 -1.57; Ta(s) 1.71 0.05 -1.17; Si(s) -1.46 -1.20 -0.14"}}, "notes_on_the_results": {"doubts": ["CHOH* moves an atom of the slab by 1.13 Å, so it doesn't simply lie on the face as that was cut.", "The top moves an atom of the slab by 0.82 Å, so it doesn't simply lie on the face as that was cut."]}, "run_times": ["a search for a fragment's poses with the learned potential PET-MAD (91 atoms): 217 s on 16 vCPUs (Intel Xeon).", "a search for a step's saddles with the learned potential PET-MAD (91 atoms): 847 s on 16 vCPUs (AMD EPYC).", "rev-vdW-DF2 search for a saddle and its ends in our DFT code, with the learned potential PET-MAD choosing the steps, 2 runs (91 atoms): 618 to 706 s each on 16 vCPUs (AMD EPYC).", "rev-vdW-DF2 relaxation of a slab in our DFT code (87 atoms): 36 s on 16 vCPUs (AMD EPYC).", "rev-vdW-DF2 single point on a slab in our DFT code, with a search for lower electronic states, 3 runs (87 to 91 atoms): 24 to 861 s each on 16 vCPUs (AMD EPYC, Intel Xeon).", "r²SCAN+rVV10 single point on a slab in our DFT code, with a search for lower electronic states, 2 runs (87 to 91 atoms): 109 to 532 s each on 16 vCPUs (AMD EPYC, Intel Xeon).", "optB88-vdW single point on a slab in our DFT code, with a search for lower electronic states, 2 runs (87 to 91 atoms): 45 to 72 s each on 16 vCPUs (AMD EPYC).", "RPBE single point on a slab in our DFT code, with a search for lower electronic states, 2 runs (87 to 91 atoms): 39 to 182 s each on 16 vCPUs (AMD EPYC, Intel Xeon).", "searches for saddles and their ends with a learned potential, and not DFT (91 atoms): 22 s on one shared H100.", "rev-vdW-DF2 force constants of an adsorbate by finite differences in our DFT code (91 atoms): 637 s on 16 vCPUs (Intel Xeon)."]}